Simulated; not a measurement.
{"conductor": "W (bcc)", "boundary": "Σ7 (321)[-111] symmetric tilt boundary", "disorientation_deg": 38.2, "guest": "Si", "series": ["The resistance that guests add to the Σ7 (321)[-111] symmetric tilt boundary of W (bcc)", "The resistance that Si adds to conductors' grain boundaries"], "method": "Landauer transmission at zero bias between two semi-infinite perfect crystals, from plane-wave PAW DFT in our DFT code, in r²SCAN, PBEsol, LAK (the meta-GGA of Lebeda, Aschebrock and Kümmel) and PBEsol+SOC (with spin–orbit coupling), all on one structure. The junction's potential comes from a slab of 59 atoms, with about 15 Å or more of each crystal, k-points that span 38 Å or more, a Gaussian smearing of 0.1 eV and no search for lower electronic states. Each crystal's potential comes from a bulk run of its own. The plane waves fade out smoothly around 330 eV in r²SCAN, 330 eV in PBEsol, 570 eV in LAK and 330 eV in PBEsol+SOC. The conductance per area, G, is averaged over the electrons' energies at 300 K, with the atoms at rest, and is summed over 1,658 inequivalent k-points in r²SCAN, which the program refined. With G₁ and G₂ the perfect crystals' ballistic conductances, the specific resistance is 1/G − (1/G₁ + 1/G₂)/2, a formula that takes the arriving electrons' directions to be randomised. 1 fΩ m² is 10⁻¹⁵ Ω m². Those sizes and methods are of the cell with 5.32 guests per nm². The clean boundary has the same cutoffs, in its own repeat.", "structure_found_by": "The clean boundary is flat, ordered and at 0 K. 3,081 trials on interatomic potentials, ranked by the learned potential PET-MAD, proposed its forms. r²SCAN relaxed the best in a periodic bicrystal, whose boundaries are about 13 Å apart, and this is the lowest that ended soundly, or the simplest that ties with it. It was then set between two perfect crystals at r²SCAN's lattice, which were held at the offset of that bicrystal's grains, and r²SCAN relaxed the 20 Å between them again, in a slab with about 7 Å or more of each. At 1.06 guests per nm², a learned potential proposed the guest's sites, r²SCAN relaxed 7 of them, and the lowest sound one was taken. Each denser cell starts from that site in a smaller repeat, with no new search, so it needn't be the lowest form at its coverage, and whether it would form wasn't calculated. Every cell was relaxed as a bicrystal with guests at one of its two boundaries, whose grains could part and slide, and then between perfect crystals as the clean one was. The guests are an ordered array, and not a random one. The dilute guest had no moment over 0.1 μB, so no cell has spin.", "tests": "On 15 ordered grain boundaries in 11 conductors, 25 Å of each crystal in the slab changed the resistance by at most 0.5%. Relaxing a region about 10 Å thicker around each of those boundaries changed its resistance by at most 2%. As a second code, SIESTA with TBtrans repeated 200 of our smaller ordered boundaries in PBEsol, on the same structures and by the same formula. Of those, 95 had a guest, and 183 were drawn at random. It gave no result on 2 more. Our DFT code's whole resistance differed from SIESTA's by a median 1.3%, and by at most 20%. In seven null tests, in which the guest was the host's own atom in a shaken supercell, the resistance came within 1.5% of the clean boundary's, and our margin for a real change is twice that. Without the refined run, what the guests add in the main method moved by a median 0.2% of the clean boundary's resistance, and by at most 3%, in 51 cells of 19 cases. A null test at copper's coherent twin was then 3.6% off, so without that run the margin is 7% at a boundary that reflects under a tenth.", "lab_check": "We found no usable measurement of what a known amount of an impurity adds to a boundary's resistance. On elemental metals' clean boundaries this method missed its lab check, as in earlier studies, since real polycrystals resisted up to several times as much.", "the_dilute_site": {"about": "In r²SCAN, PBEsol and RPBE, on r²SCAN's structures, scaled to each method's lattice, at a fixed length and at 0 K. A negative energy favours the boundary over the guest's lowest site in the bulk. In 20 tests, twice the area moved such an energy by about 0.04 eV on average (3 to 6% of the mean size), and by 0.2 eV at most. The lab check above isn't of these energies.", "sort": "in place of W", "distance_from_the_boundary's_plane_A": 1.78, "segregation_energy_eV": {"r²SCAN": -1.31, "PBEsol": -1.21, "RPBE": -1.19}}, "by_coverage": [{"guests_per_nm2": 1.06, "guests'_spacing_along_their_rows_and_between_those_A": [9.4, 10.1], "doubts": ["Some of these results are doubtful; see the notes after them."], "results": {"r²SCAN": {"specific_resistance_fOhm_m2": 1.37, "conductance_per_fOhm_m2": 0.3894, "perfect_crystal's_ballistic_conductance_per_fOhm_m2": 0.832, "percent_of_channels_reflected": 53.2, "program's_estimate_of_the_k_sum's_error_in_the_conductance_percent": 0.7}, "PBEsol": {"specific_resistance_fOhm_m2": 1.26, "conductance_per_fOhm_m2": 0.4248, "perfect_crystal's_ballistic_conductance_per_fOhm_m2": 0.914, "percent_of_channels_reflected": 53.5, "program's_estimate_of_the_k_sum's_error_in_the_conductance_percent": 0.7}, "LAK": {"specific_resistance_fOhm_m2": 1.61, "conductance_per_fOhm_m2": 0.3343, "perfect_crystal's_ballistic_conductance_per_fOhm_m2": 0.726, "percent_of_channels_reflected": 54.0, "program's_estimate_of_the_k_sum's_error_in_the_conductance_percent": 0.7}, "PBEsol+SOC": {"specific_resistance_fOhm_m2": 1.45, "conductance_per_fOhm_m2": 0.3659, "perfect_crystal's_ballistic_conductance_per_fOhm_m2": 0.777, "percent_of_channels_reflected": 52.9, "program's_estimate_of_the_k_sum's_error_in_the_conductance_percent": 0.9}}, "clean_boundary's_specific_resistance_fOhm_m2": {"r²SCAN": 1.17, "PBEsol": 1.1, "LAK": 1.37, "PBEsol+SOC": 1.28}, "added_resistance_fOhm_m2": {"r²SCAN": 0.19, "PBEsol": 0.16, "LAK": 0.24, "PBEsol+SOC": 0.16}, "added_as_percent_of_the_clean": {"r²SCAN": 16, "PBEsol": 14, "LAK": 17, "PBEsol+SOC": 13}, "agreement": "All 4 methods with a value have it raise the resistance, by 13% to 17%.", "in_r²SCAN": {"guest's_neighbours_within_1.25_times_its_shortest_bonds_A": {"W": [2.52, 2.55, 2.67, 2.69, 2.69, 2.7, 2.78, 2.79, 2.97, 2.97, 3.06]}, "widening_over_the_clean_boundary_A": -0.05, "grains'_slide_from_the_start_A": 0.09, "largest_change_in_a_distance_under_3.5_A_from_the_start_A": 0.02, "guest's_Bader_charge_e": -0.49}, "notes_on_the_results": {"doubts": ["In r²SCAN and PBEsol and LAK and PBEsol+SOC this cell or the clean one lacks the second, refined self-consistent run, so their difference is less sure.", "In the transmission's longer slab r²SCAN leaves a force of 0.10 eV/Å on a relaxed atom."]}}, {"guests_per_nm2": 2.66, "guests'_spacing_along_their_rows_and_between_those_A": [5.5, 6.8], "doubts": ["Some of these results are doubtful; see the notes after them."], "results": {"r²SCAN": {"specific_resistance_fOhm_m2": 1.68, "conductance_per_fOhm_m2": 0.3466, "perfect_crystal's_ballistic_conductance_per_fOhm_m2": 0.828, "percent_of_channels_reflected": 58.1, "program's_estimate_of_the_k_sum's_error_in_the_conductance_percent": 0.7}, "PBEsol": {"specific_resistance_fOhm_m2": 1.53, "conductance_per_fOhm_m2": 0.3809, "perfect_crystal's_ballistic_conductance_per_fOhm_m2": 0.914, "percent_of_channels_reflected": 58.3, "program's_estimate_of_the_k_sum's_error_in_the_conductance_percent": 0.7}, "LAK": {"specific_resistance_fOhm_m2": 1.92, "conductance_per_fOhm_m2": 0.3028, "perfect_crystal's_ballistic_conductance_per_fOhm_m2": 0.724, "percent_of_channels_reflected": 58.2, "program's_estimate_of_the_k_sum's_error_in_the_conductance_percent": 0.7}, "PBEsol+SOC": {"specific_resistance_fOhm_m2": 1.72, "conductance_per_fOhm_m2": 0.3319, "perfect_crystal's_ballistic_conductance_per_fOhm_m2": 0.776, "percent_of_channels_reflected": 57.2, "program's_estimate_of_the_k_sum's_error_in_the_conductance_percent": 0.8}}, "clean_boundary's_specific_resistance_fOhm_m2": {"r²SCAN": 1.17, "PBEsol": 1.1, "LAK": 1.37, "PBEsol+SOC": 1.28}, "added_resistance_fOhm_m2": {"r²SCAN": 0.5, "PBEsol": 0.43, "LAK": 0.55, "PBEsol+SOC": 0.44}, "added_as_percent_of_the_clean": {"r²SCAN": 43, "PBEsol": 39, "LAK": 40, "PBEsol+SOC": 34}, "agreement": "All 4 methods with a value have it raise the resistance, by 34% to 43%.", "in_r²SCAN": {"guest's_neighbours_within_1.25_times_its_shortest_bonds_A": {"W": [2.5, 2.56, 2.64, 2.68, 2.7, 2.7, 2.72, 2.77, 2.94, 2.96, 3.05]}, "widening_over_the_clean_boundary_A": -0.14, "grains'_slide_from_the_start_A": 0.22, "largest_change_in_a_distance_under_3.5_A_from_the_start_A": 0.2, "guest's_Bader_charge_e": -0.49}, "notes_on_the_results": {"doubts": ["In r²SCAN and PBEsol and LAK and PBEsol+SOC this cell or the clean one lacks the second, refined self-consistent run, so their difference is less sure."]}}, {"guests_per_nm2": 5.32, "guests'_spacing_along_their_rows_and_between_those_A": [2.7, 6.8], "doubts": ["Some of these results are doubtful; see the notes after them."], "results": {"r²SCAN": {"specific_resistance_fOhm_m2": 1.63, "conductance_per_fOhm_m2": 0.3532, "perfect_crystal's_ballistic_conductance_per_fOhm_m2": 0.831, "percent_of_channels_reflected": 57.5, "program's_estimate_of_the_k_sum's_error_in_the_conductance_percent": 0.7}, "PBEsol": {"specific_resistance_fOhm_m2": 1.53, "conductance_per_fOhm_m2": 0.3814, "perfect_crystal's_ballistic_conductance_per_fOhm_m2": 0.914, "percent_of_channels_reflected": 58.3, "program's_estimate_of_the_k_sum's_error_in_the_conductance_percent": 0.7}, "LAK": {"specific_resistance_fOhm_m2": 1.75, "conductance_per_fOhm_m2": 0.3193, "perfect_crystal's_ballistic_conductance_per_fOhm_m2": 0.725, "percent_of_channels_reflected": 56.0, "program's_estimate_of_the_k_sum's_error_in_the_conductance_percent": 0.7}, "PBEsol+SOC": {"specific_resistance_fOhm_m2": 1.76, "conductance_per_fOhm_m2": 0.3278, "perfect_crystal's_ballistic_conductance_per_fOhm_m2": 0.776, "percent_of_channels_reflected": 57.8, "program's_estimate_of_the_k_sum's_error_in_the_conductance_percent": 0.7}}, "clean_boundary's_specific_resistance_fOhm_m2": {"r²SCAN": 1.17, "PBEsol": 1.1, "LAK": 1.37, "PBEsol+SOC": 1.28}, "added_resistance_fOhm_m2": {"r²SCAN": 0.45, "PBEsol": 0.42, "LAK": 0.38, "PBEsol+SOC": 0.48}, "added_as_percent_of_the_clean": {"r²SCAN": 39, "PBEsol": 38, "LAK": 28, "PBEsol+SOC": 37}, "agreement": "All 4 methods with a value have it raise the resistance, by 28% to 39%.", "in_r²SCAN": {"guest's_neighbours_within_1.25_times_its_shortest_bonds_A": {"W": [2.43, 2.45, 2.62, 2.64, 2.64, 2.65, 2.93, 2.99], "Si": [2.74, 2.74]}, "widening_over_the_clean_boundary_A": -0.22, "grains'_slide_from_the_start_A": 0.66, "largest_change_in_a_distance_under_3.5_A_from_the_start_A": 0.64, "guest's_Bader_charge_e": -0.48}, "notes_on_the_results": {"doubts": ["From its start at the searched site the grains slid by 0.7 Å, and neighbours' distances changed by up to 0.6 Å. So the boundary has changed its form, and the added resistance includes that.", "In r²SCAN and PBEsol and LAK and PBEsol+SOC this cell or the clean one lacks the second, refined self-consistent run, so their difference is less sure."]}}], "the_boundary": {"about": "In r²SCAN, for the clean boundary in the periodic bicrystal. A bond joins atoms within 3.83 Å. An atom is disturbed if its neighbours lie, as a root mean square, over a tenth of the shortest bond from their places in either grain.", "lattice_constants_A": [3.169, 3.169, 3.169], "energy_J_m2": 2.531, "excess_volume_A3_per_A2": 0.29, "repeat's_area_A2": 18.8, "the_boundary's_plane_is": "no mirror or glide plane", "disturbed_atoms_per_nm2": 31.9, "net_bonds_missing_per_nm2": 5.3, "shortest_distances_A": {"bicrystal": {"W–W": 2.55}, "bulk": {"W–W": 2.74}}}, "structure_at_5.32_guests_per_nm2": {"guest's_place_among_the_atoms_between_counted_from_0": 9, "repeat_in_the_plane_A": [[2.7444, 0.0, 0.0], [-0.9148, 6.8458, 0.0]], "lower_crystal": {"fills_the_heights_below_A": 3.393, "vectors_A": [[2.7444, 0.0, 0.0], [-0.9148, 6.8458, 0.0], [-0.9148, 2.4449, 0.8469]], "atoms_A": [["W", 1.352, 4.649, 6.357]]}, "atoms_between_A": [["W", 0.44, 4.156, 3.813], ["W", -0.476, 6.602, 4.66], ["W", 2.264, 2.201, 5.525], ["W", 1.351, 4.637, 6.331], ["W", 1.36, 0.257, 7.192], ["W", 0.443, 2.681, 8.108], ["W", -0.492, 5.125, 8.798], ["W", 2.303, 0.755, 9.749], ["W", 1.341, 3.24, 10.768], ["Si", -0.33, 5.617, 11.176], ["W", 0.633, 1.13, 12.314], ["W", 0.866, 5.429, 13.305], ["W", 1.729, 3.001, 13.997], ["W", 2.609, 0.566, 14.903], ["W", -0.105, 4.95, 15.76], ["W", 0.811, 2.525, 16.568], ["W", 1.724, 0.071, 17.43], ["W", 1.72, 4.469, 18.284], ["W", -0.112, 2.023, 19.123], ["W", -0.114, 6.426, 19.977], ["W", 0.802, 3.976, 20.824], ["W", 1.716, 1.536, 21.672], ["W", 1.722, 5.937, 22.515]], "upper_crystal": {"fills_the_heights_above_A": 22.939, "vectors_A": [[-2.7444, 0.0, 0.0], [0.9148, -6.8458, 0.0], [0.9148, -2.4449, 0.8469]], "atoms_A": [["W", -0.112, 2.026, 19.128]]}}, "run_times": ["r²SCAN relaxation between two leads, in our DFT code, 2 runs (39 atoms): 52 to 94 s each on 16 vCPUs (AMD EPYC, Intel Xeon 6975P-C).", "r²SCAN relaxation of a bicrystal and its third vector, in our DFT code, 2 runs (150 atoms): 147 to 165 s each on 32 vCPUs (AMD EPYC).", "r²SCAN relaxation between two leads, in our DFT code, 2 runs (78 to 195 atoms): 156 to 785 s each on 32 vCPUs (AMD EPYC).", "r²SCAN transmission in our DFT code (295 atoms): 562 s on one H100.", "PBEsol transmission in our DFT code (295 atoms): 577 s on one H100.", "LAK transmission in our DFT code (295 atoms): 943 s on one H100.", "PBEsol+SOC transmission in our DFT code, 2 runs (118 to 295 atoms): 746 to 4,487 s each on one H100.", "r²SCAN transmission in our DFT code, 2 runs (59 atoms): 1,728 to 2,335 s each on 16 vCPUs (Intel Xeon 6975P-C, Intel Xeon Platinum 8488C).", "PBEsol transmission in our DFT code, 2 runs (59 atoms): 1,625 to 2,314 s each on 16 vCPUs (AMD EPYC 9755).", "LAK transmission in our DFT code, 2 runs (59 atoms): 1,347 to 3,850 s each on 16 vCPUs (AMD EPYC, Intel Xeon).", "PBEsol+SOC transmission in our DFT code, 2 runs (59 atoms): 2,664 to 7,628 s each on 32 vCPUs (AMD EPYC, Intel Xeon).", "r²SCAN relaxation of a bicrystal and its third vector, in our DFT code, 4 runs (30 to 60 atoms): 43 to 179 s each on 16 vCPUs (AMD EPYC, Intel Xeon, Intel Xeon 6975P-C).", "r²SCAN transmission in our DFT code (118 atoms): 1,798 s on 32 vCPUs (AMD EPYC).", "PBEsol transmission in our DFT code (118 atoms): 1,706 s on 32 vCPUs (AMD EPYC).", "LAK transmission in our DFT code (118 atoms): 2,091 s on 32 vCPUs (AMD EPYC)."]}